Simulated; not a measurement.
{"step": "CH2C(C)CH* → CHC(C)CH* + H*", "face": "Mo(111)", "about": "Part of a network of reactions for the thermal atomic layer deposition of Mo on itself. The slab was cut from the crystal at rev-vdW-DF2's lattice (a = 3.149 Å), and is 9.7 Å thick, with its lowest 50% of atoms held. In rev-vdW-DF2 its surface energy is 8% above that of the lowest face that was tried, (110). In rev-vdW-DF2's tests of this slab with Cl, CO and an adatom, a finer k-mesh than the energies' moved an energy of adsorption by up to 0.03 eV (1.5%), a wider cell (where the site was the same) by 0.010 eV (0.6%), and more held layers by 0.06 eV (3.7%), where the percentages are of those energies' mean size.", "method": "Plane-wave PAW DFT in our DFT code. rev-vdW-DF2 made the structures and vibrations, from starts that learned potentials proposed, and r²SCAN+rVV10, optB88-vdW and RPBE are single points on those structures. optB88-vdW is close kin to rev-vdW-DF2, so their agreement shows little, and RPBE has no dispersion, so it binds large fragments too weakly. A star marks what is adsorbed. Each fragment is alone in its cell on a clean face, where a film that grows is crowded and rough. Energies are electronic, with no zero-point energy unless they say so. The slab is Mo84, with its lowest 42 atoms held, in a cell of 1.20 nm² by 25 Å, with a dipole correction. Its k-mesh is 2×2 shifted for structures and 3×3 shifted for energies, which are extrapolated from a Gaussian smearing of 0.2 eV. Each energy had a search for lower electronic states. rev-vdW-DF2's also tested for a magnet, and the other methods have spin only where it found one. Wavenumbers are with the slab held still, so by the reduced mass the stretch of a bond to one of its atoms is too low, by up to about half where that atom is much the lighter. Reactants and products are each at their lowest found, and apart, from runs that aren't among those timed here. Atoms count as bonded within 1.22 times the sum of their covalent radii plus 0.1 Å, and hollows of different stacking aren't told apart.", "search": "The learned potential PET-MAD began 18 scans and 40 guesses with the bonds half made, and refined the lowest, which it also tried at 24 other places. Another learned potential climbed from 32 copies of the lowest tops. DFT tried 1 of the lowest paths, and a lower one may exist. Moves between sites and conformers are taken to be faster than the step. One calculator jumped between all these structures, which is the likely cause of any warning on its trajectory's energy.", "known_errors": ["Against 15 barriers of small molecules on Ru, Rh, Ir and NiAl, derived from measurements (three are those of functionals that match molecular beams, one of them RPBE), the mean absolute error was 0.41 eV (46% of the mean size) in rev-vdW-DF2, 0.50 (55%) in r²SCAN+rVV10, 0.35 (39%) in optB88-vdW and 0.16 (18%) in RPBE. On average rev-vdW-DF2 put the 7 from the gas 0.56 eV (77%) too low, the 5 splittings on the surface 0.29 eV (31%) too low and the 3 recombinations 0.28 eV (22%) too high. In rev-vdW-DF2, 29 differences between them of over 0.2 eV (0.87 on average) were 58% off, and 86% had the right sign. So rev-vdW-DF2 missed our pass mark (0.2 eV and 25%, with differences under 50% off and 85% right in sign). RPBE met it. Trends between faces are barely tested. No measured case had a halogen, a precursor or a large ligand, or was on Mo or a silicide.", "A random 162 steps were searched again on PET-MAD alone, about three times as hard and from another seed. In rev-vdW-DF2 its top was over 0.1 eV lower (about 14% of a typical barrier) in 24, and that much higher in 11. Only 10 of the lower ones were converged saddles that lead to the products, and those were at most 0.5 eV lower.", "As a test of the program alone, VASP made r²SCAN+rVV10 single points on the same structures for 1099 steps of smaller fragments without spin. Its barriers differed from our DFT code's by a mean 0.004 eV (0.6% of their mean size), and by at most 0.03."], "outcome": "The top is a saddle that was converged on DFT's forces, with a negative curvature along its mode. DFT relaxations from its two sides gave the structures before and after it. Those could stop at 0.05 eV/Å, so either may be a shelf and no true minimum.", "top_above_the_reactants_eV": {"rev-vdW-DF2": 0.77, "r²SCAN+rVV10": 0.83, "optB88-vdW": 0.88, "RPBE": 0.85, "range": "0.11 eV, 13% of their mean size (0.11 eV without RPBE)"}, "reaction_energy_eV": {"rev-vdW-DF2": -0.18, "r²SCAN+rVV10": -0.2, "optB88-vdW": -0.12, "RPBE": -0.14, "range": "0.08 eV, 50% of their mean size (0.08 eV without RPBE)", "signs": "agree"}, "rates": {"about": "By transition-state theory, at kT/h over the highest in free energy of the top and the two sides, with no tunnelling, diffusion or count of equivalent paths. Where two fragments meet, a constant is per site, and is to be multiplied by both coverages. The adsorbate's atoms vibrate harmonically on a rigid slab, with imaginary modes and those under 50 cm⁻¹ raised to that, which understates the entropy of what is loosely bound.", "°C": [200, 300, 400], "forward": {"rev-vdW-DF2_zero_point_change_to_the_top_eV": -0.14, "rev-vdW-DF2_prefactor_over_the_top_at_300_°C_per_s": "5.0e+12", "log10_rate_constant_per_s": {"rev-vdW-DF2": [5.9, 7.2, 8.0], "r²SCAN+rVV10": [5.3, 6.6, 7.6], "optB88-vdW": [4.8, 6.2, 7.2], "RPBE": [5.2, 6.5, 7.5], "range": [1.1, 1.0, 0.8], "range_without_RPBE": [1.1, 1.0, 0.8]}}, "backward": {"rev-vdW-DF2_zero_point_change_to_the_top_eV": -0.01, "rev-vdW-DF2_prefactor_over_the_top_at_300_°C_per_s": "6.2e+12", "log10_rate_constant_per_s": {"rev-vdW-DF2": [2.8, 4.5, 5.8], "r²SCAN+rVV10": [1.8, 3.8, 5.1], "optB88-vdW": [2.2, 4.1, 5.4], "RPBE": [2.3, 4.2, 5.5], "range": [1.0, 0.7, 0.7], "range_without_RPBE": [1.0, 0.7, 0.7]}}}, "in_rev-vdW-DF2": {"apart": {"CH2C(C)CH*": "C to 4 Mo; C to 1 Mo; C to 3 Mo; C to 2 Mo", "CHC(C)CH*": "C to 4 Mo; C to 2 Mo; C to 3 Mo (×2)", "H*": "H to 2 Mo"}, "along_the_path": {"before": {"eV_against_the_top_on_the_structures_mesh": -0.75, "parting_C5–H7_Å": 1.1, "bonded": "C to 4 Mo; C to 1 Mo; C to 3 Mo; C to 2 Mo"}, "top": {"eV_against_the_top_on_the_structures_mesh": 0.0, "parting_C5–H7_Å": 1.57, "bonded": "C to 4 Mo; C to 2 Mo; C to 3 Mo (×2); H to 2 Mo"}, "after": {"eV_against_the_top_on_the_structures_mesh": -1.01, "parting_C5–H7_Å": 3.25, "bonded": "C to 4 Mo; C to 2 Mo; C to 3 Mo (×2); H to 3 Mo"}}, "at_the_top": {"bonds_to_the_slab_Å": {"C1–Mo(s)": [2.06, 2.15, 2.19, 2.2], "C2–Mo(s)": [2.28, 2.62], "C3–Mo(s)": [2.2, 2.3, 2.48], "C5–Mo(s)": [2.29, 2.41, 2.48], "H7–Mo(s)": [1.92, 1.97]}, "own_bonds_Å": {"C1–C2": 1.45, "C2–C3": 1.47, "C3–H4": 1.1, "C2–C5": 1.49, "C5–H6": 1.1}, "bader_charge_e": -2.31, "bader_charges_e": {"C1": -0.98, "C2": -0.1, "C3": -0.63, "H4": 0.03, "C5": -0.5, "H6": 0.05, "H7": -0.18}, "work_function_eV": {"clean": 4.27, "with_it": 4.09}, "d_band_centre_of_the_bonded_atoms_when_clean_eV": -0.17, "largest_move_of_a_slab_atom_Å": 0.22, "wavenumbers_cm-1": "943i 260 291 304 331 415 455 517 534 556 659 811 859 922 981 1024 1113 1182 1323 2979 3004", "structure_Å": "C1 0.00 0.00 0.36; C2 1.25 -0.22 1.05; C3 2.08 0.98 1.25; H4 2.51 1.20 2.24; C5 1.50 -1.65 1.34; H6 1.67 -1.98 2.37; H7 2.88 -2.29 0.94; Mo(s) 0.97 -0.19 -1.55; Mo(s) -1.73 0.33 -0.70; Mo(s) -0.60 -2.10 0.09; Mo(s) 0.22 2.17 0.11; Mo(s) 3.29 -0.61 0.11; Mo(s) 2.70 1.87 -0.66; Mo(s) 1.82 -2.73 -0.66"}}, "run_times": ["a search for a fragment's poses with the learned potential PET-MAD (91 atoms): 612 s on 16 vCPUs (Intel Xeon).", "a search for a step's saddles with the learned potential PET-MAD (91 atoms): 505 s on 16 vCPUs (Intel Xeon).", "rev-vdW-DF2 search for a saddle and its ends in our DFT code, with the learned potential PET-MAD choosing the steps (91 atoms): 1,494 s on 16 vCPUs (Intel Xeon).", "rev-vdW-DF2 relaxation of a slab in our DFT code (84 atoms): 71 s on 16 vCPUs (Intel Xeon).", "rev-vdW-DF2 single point on a slab in our DFT code, with a search for lower electronic states, 3 runs (84 to 91 atoms): 55 to 929 s each on 16 vCPUs (AMD EPYC, Intel Xeon).", "r²SCAN+rVV10 single point on a slab in our DFT code, with a search for lower electronic states, 2 runs (84 to 91 atoms): 183 to 316 s each on 16 vCPUs (AMD EPYC).", "optB88-vdW single point on a slab in our DFT code, with a search for lower electronic states, 2 runs (84 to 91 atoms): 81 to 326 s each on 16 vCPUs (Intel Xeon).", "RPBE single point on a slab in our DFT code, with a search for lower electronic states, 2 runs (84 to 91 atoms): 131 to 168 s each on 16 vCPUs (Intel Xeon).", "searches for saddles and their ends with a learned potential, and not DFT (91 atoms): 22 s on one shared H100.", "rev-vdW-DF2 force constants of an adsorbate by finite differences in our DFT code, 2 runs (91 atoms): 764 to 1,657 s each on 16 vCPUs (Intel Xeon)."]}